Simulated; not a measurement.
{"formula": "Tl2PuI2Br4", "space_group": "C2/m", "property": "orbital make-up of the electronic states", "method": {"name": "r²SCAN+U (U = 1 eV on Pu), with Löwdin's projections of the states", "program": "dft", "known_error": "We haven't tested it with a U on an f shell, and without a U another choice of orbitals often changes a share by 10 to 60% of itself, and typically moves a centre by 0.1 eV, or by 0.3 for an early metal's d and 0.7 for a metal's p."}, "notes": ["The DFT code projects the states on free atoms' orbitals, made orthogonal by Löwdin's method, and our own script averages over energy, so counts and shares are approximate.", "A shell's centre is the mean energy of the middle 80% of its filled states, over all its element's atoms, and its marks are the means around their 10% and 90% points. Its count includes its share of the bonds, so a formally empty shell has one too.", "Energies are from the valence-band top, and states are counted down to −12 eV, or −17 for Tl 6s, Tl 6p, Pu 6d, I 5p and Br 4p. A shell may have gaps between its marks, so its centre is a mean and needn't be a level. Weight in a distant band can pull a mark far out, and the centre too.", "The U lowers the filled states of the shell that it acts on and raises the empty ones, so these figures depend on its size.", "In reality the 5f states of Pu are much changed by spin–orbit coupling and by correlation, which are left out, so their figures are only a rough guide.", "The shares of the highest filled and the lowest empty state are means over any states that are degenerate with them. Those within 0.3 eV can differ, since a flatter band nearby can outweigh that state.", "The rest of the states lies in shells that aren't named, such as most elements' outer s, or in no orbital, as between the atoms. Most metals' empty p shells aren't projected on, so their neighbours' counts and shares take in part of that weight.", "The d shell of Pu is wide enough to take in part of the neighbours' states, so its weight in the filled states can be too high.", "These states are calculated without spin–orbit coupling, which would split Br 4p, I 5p and Tl 6p.", "The remaining notes are on the crystal's structure and ground state.", "r²SCAN+U can choose the wrong magnetic order, or give one to a crystal that really has none."], "caution": "The crystal's structure or ground state is in some doubt; see the notes after the results.", "values": {"filled_shells": {"Tl 6s": {"electrons_per_atom": 2.0, "centre_eV": -3.57, "lower_mark_eV": -4.3, "upper_mark_eV": -0.7}, "Tl 6p": {"electrons_per_atom": 0.7, "centre_eV": null, "lower_mark_eV": null, "upper_mark_eV": -0.7}, "Pu 6d": {"electrons_per_atom": 2.3, "centre_eV": null, "lower_mark_eV": null, "upper_mark_eV": -1.1}, "Pu 5f": {"electrons_per_atom": 5.0, "centre_eV": -1.89, "lower_mark_eV": -2.5, "upper_mark_eV": -0.5}, "I 5p": {"electrons_per_atom": 5.2, "centre_eV": -0.84, "lower_mark_eV": -2.2, "upper_mark_eV": -0.2}, "Br 4p": {"electrons_per_atom": 5.3, "centre_eV": -1.62, "lower_mark_eV": -2.8, "upper_mark_eV": -0.6}}, "shares_within_0.3_eV_of_the_valence_band_top_percent": {"I 5p": 62, "Br 4p": 24, "Pu 5f": 6, "Tl 6s": 5, "Pu 6d": 1, "Tl 6p": 1, "the rest": 1}, "shares_within_0.3_eV_of_the_conduction_band_bottom_percent": {"Pu 5f": 79, "Br 4p": 10, "I 5p": 9, "the rest": 1}, "shares_of_the_highest_filled_state_percent": {"I 5p": 47, "Br 4p": 33, "Pu 5f": 12, "Tl 6s": 6, "Tl 6p": 1, "the rest": 1}, "shares_of_the_lowest_empty_state_percent": {"Pu 5f": 93, "Br 4p": 3, "I 5p": 3, "the rest": 1}}, "structure": {"cell": {"a": 13.775, "b": 7.618, "c": 7.955, "beta": 123.54}, "sites": [["Tl", "4i", 0.2388, 0, 0.6945], ["Pu", "2a", 0, 0, 0], ["I", "4i", 0.2548, 0, 0.1602], ["Br", "8j", 0.0512, 0.2487, 0.2917]], "relaxed_in": "r²SCAN+U (U = 1 eV on Pu)", "starting_structure": "a calculated one from the Alexandria database"}, "ground_state": {"method": "r²SCAN+U", "program": "dft", "energy_above_hull_meV_per_atom": 67, "magnetic_order": "antiferromagnetic", "kind_of_order_is_decided_in_this_method": false}, "notes_on_the_results": {"notes": ["Part of Tl 6p lies far down, among the s bands, which pull its lower mark down to −13.0 eV, and can pull its centre too, which comes out at −3.24 eV, so neither is given as a value.", "Part of Pu 6d lies far down, among the s bands, which pull its lower mark down to −13.4 eV, and can pull its centre too, which comes out at −3.90 eV, so neither is given as a value.", "The remaining notes are on the crystal's structure and ground state.", "The crystal's relaxation began in space group I4/mmm with 9 atoms in the primitive cell, and didn't keep that symmetry.", "The ground state's moments on plutonium are the spins alone, without the orbital moments that spin–orbit coupling brings. The real moments on plutonium, and their order, may be quite different, or they may vanish.", "The magnetic order is undecided, since the lowest states are too close to rank with confidence. The spins lie 7.6 Å or more apart and hardly couple, so they would be paramagnetic at all but the lowest temperatures.", "The gap depends on the order: in r²SCAN+U and on the same k-points, another state, with a net moment of 4.0 μB per formula unit, has a gap that is 0.06 eV narrower.", "The electrons with a U may settle in several states, and this is the lowest that a search found in this cell. An order of f orbitals can distort a crystal far more here than it really does."]}, "run_times": {"this_property": ["r²SCAN+U single point with density of states (18 atoms, 5×5×5 k-mesh, 9×9×9 k-mesh for the density of states, spin-polarised): 1.9 min on 16 vCPUs (AMD EPYC)."]}}